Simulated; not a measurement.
{"formula": "Cu2HgSiSe2S2", "space_group": "Fmm2", "property": "point defect", "of": {"defect": "V on Cu's site"}, "method": {"name": "DD-RSH-CAM supercell at one k-point, with the atoms held where r²SCAN left them after a search in PBEsol, and corrected for its size", "program": "VASP 6.6.1, with our DFT code for the band gap and the permittivities, and pydefect 0.10.1 for the correction", "known_error": "Only four levels of V to Ni in semiconductors were checked, which were 0.5 eV from measured ones on average and up to 1.2."}, "notes": ["Those differ slightly, which adds to the error of any difference between the runs, and can by itself fail a check.", "Charges from +4 to −4 were calculated, in a supercell of 48 atoms whose images lie 10.3 Å apart. There, at one mean-value k-point, away from Γ, VASP relaxed 54 defect structures with PBEsol, and then, with r²SCAN, the best at each charge that the defect held. A relaxation stops, often at its first step in the second functional, once it is predicted to gain under 4 meV more in the first or 8 meV in the second, and that gain is counted. One that runs out of steps may have up to 50 meV left. The size correction (after Kumagai and Oba) uses a static permittivity of 10.9 to 17.2 by axis, from our DFT code's perturbation theory with r²SCAN. That functional gives this crystal a direct gap of only 0.53 eV, so the permittivity is a rough one, from a coarse k-mesh that avoids the points of high symmetry.", "Only the nearest neighbours are listed, so longer bonds may be left out.", "The remaining notes are on the crystal's structure and ground state.", "r²SCAN puts Cu's and Ag's filled d levels too high, so such a compound's gap is typically 0.6 to 1.1 eV too narrow, and can close."], "caution": "Some of these results are doubtful; see the notes after them.", "structure": {"cell": {"a": 7.92, "b": 7.962, "c": 10.574}, "sites": [["Cu", "8b", 0.25, 0.25, 0], ["Hg", "4a", 0, 0, 0.2376], ["Si", "4a", 0, 0, 0.7272], ["Se", "8c", 0, 0.2195, 0.8681], ["S", "8d", 0.2167, 0, 0.6043]], "relaxed_in": "r²SCAN", "starting_structure": "a calculated one from the Open Quantum Materials Database"}, "values": {"host_band_gap_eV": 1.71, "stable_charges": null, "transition_levels": [{"charges": "+1/0", "above_valence_band_eV": null, "below_conduction_band_eV": null}]}, "ground_state": {"method": "r²SCAN", "program": "our DFT code", "energy_above_hull_meV_per_atom": 23, "magnetic_order": "none"}, "notes_on_the_results": {"notes": ["VASP then ran DD-RSH-CAM on seven of the defect's structures and on the perfect cell, with the atoms held. Those are the states that were stable in r²SCAN or might become so, with any other spin that lay lowest in PBEsol but that neither of the two could hold, and the hybrid hasn't tested any other charge. The valence-band top is the perfect cell's highest level, moved by r²SCAN's step from its k-point to the true top, and the gap of 1.7 eV is DD-RSH-CAM's by our DFT code. These values leave out spin–orbit coupling, which hardly changes the ground state's gap. DD-RSH-CAM's share of exact exchange falls from 100% at short range to 10% at long range, which is the inverse of the crystal's electronic permittivity, and is half way between at 0.4 Å. In our tests DD-RSH-CAM gives Cu₂O its measured gap, but makes those of CuCl, CuBr and CuI 0.5 to 0.8 eV too wide.", "A charge of +4 isn't counted, since its last carriers are probably the band's own, which only so small a cell holds near the defect.", "As the Fermi level rises through the gap, the defect's charge seems to go from +4 to +1, then 0. (+4/+1) isn't settled: at a charge of +3, a further electron may well be held like the one before it, but this method can't show by how much. Whatever that state's energy, the charges +4 and +2 cross 1.06 eV above the valence-band top and 0.65 eV below the conduction-band bottom. The charge of +1 may not be stable at all, since the state at a charge of +3 may lie lower. (+1/0) isn't settled: at a charge of 0, a further electron may well be held like the one before it, but this method can't show by how much. It isn't known whether the defect can turn negative.", "Counting from the valence-band top, the study from r²SCAN's energies, in HSE06's gap of 1.3 eV, has (+2/+1) at 0.61 eV; (+1/0) not settled. That puts (+2/+1) 0.71 eV below HSE06's conduction-band bottom.", "At a charge of +4, with four unpaired electrons and 92% of the atoms' spin on one V and two Cu, it has 2 S at 2.34 Å and 2 Se at 2.45 Å, where Cu had 2 S at 2.29 Å and 2 Se at 2.43 Å. At a charge of +1, with three unpaired electrons and 95% of the atoms' spin on one V, it has 2 S at 2.41 Å and 2 Se at 2.55 Å, where Cu had 2 S at 2.29 Å and 2 Se at 2.43 Å.", "At a charge of +4, DD-RSH-CAM leaves a force of 0.9 eV/Å, net of any in the perfect cell, on an atom, so that state might gain up to some tenths of an eV by relaxing.", "At a charge of −4 at least one starting structure didn't settle, or rearranged the whole cell, and is left out. Where V has a partly filled d or f shell, its levels are less sure, since its structures and spins come from semilocal functionals, and a hybrid too can misplace such a shell.", "These further numbers aren't settled. By DD-RSH-CAM's own states, at +4, +2, +1, 0, −1 and −2, (+4/+1) lies 0.76 eV above the valence-band top, and (+1/0) lies 0.30 eV inside the conduction band."]}, "run_times": {"this_property": ["Our DFT code, r²SCAN DFPT permittivity and Born charges with their ground state (8 atoms, 245 k-points, further k-points of its own for the field's response): 72 s on 16 vCPUs (AMD EPYC).", "Our DFT code, RPA@r²SCAN dielectric matrix at one q-point with its ground state (8 atoms, 4 k-points, 695 empty bands, 150 eV screening cutoff): 20 s on 16 vCPUs (AMD EPYC).", "Our DFT code, DD-RSH-CAM single point (8 atoms, 5×5×5 k-mesh): 85 s on 16 vCPUs (AMD EPYC).", "Our DFT code, DD-RSH-CAM's screened stand-in single point with band energies (8 atoms, 5×5×5 k-mesh, bands at 2 k-points): 1.8 min on 16 vCPUs (AMD EPYC).", "Our DFT code, r²SCAN single point (8 atoms, 4×4×4 k-mesh): 5 s on 4 vCPUs (AMD EPYC).", "Our DFT code, HSE06 single point with band energies (8 atoms, 5×5×5 k-mesh, bands at 2 k-points): 83 s on 16 vCPUs (AMD EPYC).", "Our DFT code, r²SCAN single point with band energies (8 atoms, 5×5×5 k-mesh, bands at 4 k-points): 11 s on 4 vCPUs (AMD EPYC).", "Our DFT code, r²SCAN DFPT permittivity and Born charges with their ground state (8 atoms, 4×4×4 k-mesh): 7.1 min on 4 vCPUs (AMD EPYC).", "Our DFT code, r²SCAN DFPT Γ-point phonons with their ground state (8 atoms, 4×4×4 k-mesh): 27 s on 16 vCPUs (AMD EPYC).", "pydefect, finite-size charge corrections, 65 runs: 2 to 5 s each on 4 vCPUs (AMD EPYC), summing to 2.3 min.", "Its runs, timed or not, include those on the perfect crystal, and the semilocal search for the defect's structures."]}}